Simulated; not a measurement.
{"formula": "Fe2CuGa", "space_group": "P4/mmm", "property": "Bader charges", "method": {"name": "r²SCAN, with Bader's analysis of the density", "program": "our DFT code", "known_error": "In our tests on over 100 crystals, our DFT code's and VASP's mean charges of an element differed by 0.01 e in the median, and by about 0.3 e at most, in perchlorates, where our DFT code's match a calculation with all the electrons."}, "notes": ["A Bader charge is not an oxidation state: in a salt it's usually smaller, and in an alloy it also counts how the atoms share the space.", "Our own script averages the atoms' charges, and gives any maximum of the density on a bond between two like atoms of a non-metal or metalloid to those atoms.", "Electrons between the atoms, as in an electride, count as an atom's unless the density has a maximum there.", "The remaining notes are on the crystal's structure and ground state.", "r²SCAN puts the magnetic metals Cr, Fe and Co too low in energy beside many of their compounds, so one that has been made can seem unstable, most of all where that element is among its competing phases.", "r²SCAN can give a metal moments that are too large, or that the real one lacks, and can choose the wrong order."], "structure": {"cell": {"a": 3.551, "c": 3.873}, "sites": [["Fe", "2e", 0, 0.5, 0.5], ["Cu", "1a", 0, 0, 0], ["Ga", "1c", 0.5, 0.5, 0]], "relaxed_in": "r²SCAN", "starting_structure": "a calculated one from the Alexandria database"}, "values": {"mean_charges_e": {"Fe": 0.16, "Cu": -0.33, "Ga": 0.02}, "mean_basin_volumes_Å3": {"Fe": 11.7, "Cu": 12.3, "Ga": 13.0}}, "ground_state": {"method": "r²SCAN", "program": "our DFT code", "energy_above_hull_meV_per_atom": 56, "magnetic_order": "ferromagnetic"}, "run_times": {"this_property": ["Our DFT code, r²SCAN single point with Bader charges (4 atoms, 4,056 k-points, spin-polarised): 2.2 min on 4 vCPUs (Intel Xeon)."]}}